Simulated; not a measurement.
{"formula": "Ca3Y4S8", "space_group": "C2/m", "property": "electric field gradients and quadrupole couplings", "method": {"name": "r²SCAN", "program": "dft", "known_error": "In our tests on 74 crystals, 83 quadrupole couplings of various elements lay typically 10% from the measured ones, and within 25% four times in five, though small ones can be far off."}, "notes": ["The gradients are for atoms at rest. Vzz is the tensor's principal value of largest size. A coupling is the size of eQVzz/h, for the isotope's tabulated quadrupole moment Q (Stone, IAEA, INDC(NDS)-0833, 2021). A site's number counts its element's sites in the structure's order."], "caution": "Some of these results are doubtful; see the notes after them.", "values": {"sites": {"Ca1": {"Vzz_1e21_V_per_m2": -0.36, "asymmetry": 0.67, "isotope": "43Ca", "quadrupole_coupling_size_MHz": 0.35, "highest_NQR_line_MHz": 0.072}, "Ca2": {"Vzz_1e21_V_per_m2": 0.48, "asymmetry": 0.91, "isotope": "43Ca", "quadrupole_coupling_size_MHz": 0.473, "highest_NQR_line_MHz": 0.092}, "Y1": {"Vzz_1e21_V_per_m2": -1.73, "asymmetry": 0.65}, "Y2": {"Vzz_1e21_V_per_m2": -1.74, "asymmetry": 0.86}, "Y3": {"Vzz_1e21_V_per_m2": 1.02, "asymmetry": 0.7}, "S1": {"Vzz_1e21_V_per_m2": -1.48, "asymmetry": 0.97, "isotope": "33S", "quadrupole_coupling_size_MHz": 2.49, "highest_NQR_line_MHz": 1.43}, "S2": {"Vzz_1e21_V_per_m2": 2.07, "asymmetry": 0.62, "Vzz_axis": "along a (towards a neighbouring Y)", "isotope": "33S", "quadrupole_coupling_size_MHz": 3.47, "highest_NQR_line_MHz": 1.84}, "S3": {"Vzz_1e21_V_per_m2": -2.01, "asymmetry": 0.58, "Vzz_axis": "along a (towards a neighbouring Y)", "isotope": "33S", "quadrupole_coupling_size_MHz": 3.37, "highest_NQR_line_MHz": 1.78}, "S4": {"Vzz_1e21_V_per_m2": -1.48, "asymmetry": 0.81, "Vzz_axis": "towards a neighbouring Y", "isotope": "33S", "quadrupole_coupling_size_MHz": 2.48, "highest_NQR_line_MHz": 1.37}}}, "structure": {"cell": {"a": 11.141, "b": 11.172, "c": 7.875, "beta": 134.67}, "sites": [["Ca", "2a", 0, 0, 0], ["Ca", "4e", 0.25, 0.25, 0], ["Y", "2b", 0, 0.5, 0], ["Y", "2d", 0, 0.5, 0.5], ["Y", "4f", 0.25, 0.25, 0.5], ["S", "4g", 0, 0.2517, 0], ["S", "4h", 0, 0.2542, 0.5], ["S", "4i", 0.2548, 0, 0.5046], ["S", "4i", 0.2606, 0, 0.0136]], "relaxed_in": "r²SCAN", "starting_structure": "a calculated one from the Alexandria database"}, "ground_state": {"method": "r²SCAN", "program": "dft", "energy_above_hull_meV_per_atom": 21, "magnetic_order": "none"}, "notes_on_the_results": {"notes": ["By Löwdin's projections, S1's p orbital along the axis of Vzz holds 1.64 electrons, and the two across it 1.60 each on average; S2's p orbital along the axis of Vzz holds 1.58 electrons, and the two across it 1.63 each on average; S3's p orbital along the axis of Vzz holds 1.63 electrons, and the two across it 1.59 each on average. These counts move charge from anions to cations, so they compare only between sites with like neighbours, and to about 0.03 electron. In our tests an imbalance of under 0.2 electron followed the gradient poorly.", "At Ca1, Ca2, Y1, Y2 and Y3, a coarser mesh of k-points may change the gradient by up to a quarter, or by 0.04 × 10²¹ V/m² where it is small.", "Where the asymmetry is near 1, Vzz's sign and axis say little."]}, "run_times": {"this_property": ["r²SCAN single point with electric field gradients, 2 runs (15 atoms): 14 s (300 k-points) and 19 s (8×8×8 k-mesh) on 16 vCPUs (AMD EPYC).", "r²SCAN single point (15 atoms, 300 k-points): 15 s on 16 vCPUs (AMD EPYC).", "Together these used 13 vCPU-minutes."]}}